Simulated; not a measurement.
{"formula": "ZnCr2TiO6", "space_group": "R3", "property": "magnetic ordering temperature, exchange couplings and magnons", "method": {"name": "r²SCAN+U (U = 1 eV on Cr and 1.4 eV on Ti) fit to collinear orders' energies, with a classical Monte Carlo", "program": "The DFT code and UppASD 6.0.2", "known_error": "On oxides and fluorides with a U it was mostly too low, and came within a quarter of the measured ordering temperature for 7 of 9 in our first test but only 1 of 11 in a second, where it gave 0.1 to 2 times the measured one, and it was far too high for a ferromagnetic iodide."}, "notes": ["The couplings are from the energies of collinear orders, with the relaxed crystal held. 14 runs were made, in cells of up to 20 atoms. The k-meshes have 49 to 98 points.", "The Curie–Weiss temperature is much rougher than an ordering temperature, and can have the wrong sign where couplings compete.", "A coupling's neighbours are the number of such pairs that an atom of its first site has, on average.", "With the same couplings, quantum spins S would have mean-field and Curie–Weiss temperatures (S + 1)/S times as large as these classical ones.", "With a U the couplings and magnons may still be too strong. Classical spins order too low, which can hide that in the temperature.", "An element's sites are numbered as they come in the structure.", "The remaining notes are on the crystal's structure and ground state.", "In our tests on oxides, the gap in r²SCAN with a U missed measured ones by 0.5 eV on average, and was about as often too wide as too narrow.", "r²SCAN+U can choose the wrong magnetic order, or give one to a crystal that really has none."], "values": {"curie_temperature_K": 28, "mean_field_temperature_K": 40, "curie_weiss_temperature_K": 40, "model_keeps_the_order": true, "magnon_bandwidth_meV": 13, "spin_wave_stiffness_meV_Å2": 15, "exchange_stiffness_pJ_per_m": 0.36, "mean_spins_with_what_they_induce_μB": {"Cr1": 3.0, "Cr2": 3.0}, "chief_couplings": [{"pair": "Cr1–Cr2", "distance_Å": 3.69, "neighbours": 3, "J_meV": 2.22}, {"pair": "Cr1–Cr2", "distance_Å": 3.71, "neighbours": 3, "J_meV": 1.03}, {"pair": "Cr1–Cr1", "distance_Å": 5.05, "neighbours": 6, "J_meV": 0.15}, {"pair": "Cr1–Cr1", "distance_Å": 5.4, "neighbours": 6, "J_meV": 0.03}, {"pair": "Cr2–Cr2", "distance_Å": 5.05, "neighbours": 6, "J_meV": 0.21}, {"pair": "Cr2–Cr2", "distance_Å": 5.4, "neighbours": 6, "J_meV": -0.21}]}, "structure": {"cell": {"a": 5.045, "c": 13.645}, "sites": [["Zn", "3a", 0, 0, 0], ["Cr", "3a", 0, 0, 0.2161], ["Cr", "3a", 0, 0, 0.7173], ["Ti", "3a", 0, 0, 0.5135], ["O", "9b", -0.0013, 0.3151, 0.1249], ["O", "9b", 0.0484, 0.6854, 0.2863]], "relaxed_in": "r²SCAN+U (U = 1 eV on Cr and 1.4 eV on Ti)", "starting_structure": "a calculated one from the Alexandria database"}, "ground_state": {"method": "r²SCAN+U", "program": "dft", "energy_above_hull_meV_per_atom": 70, "magnetic_order": "ferromagnetic"}, "notes_on_the_results": {"notes": ["They are fitted to E = −Σ J e·e over pairs of unit vectors, so a positive J favours parallel spins. There are 7 couplings, out to 6.2 Å, which take in those of longer bonds. Of the couplings, 1 is too small to tell from none, and taken as none. The fit has no separate term for one bond within that reach, at 6.26 Å, so its coupling is either missing or taken in by others. The fit misses the energies by 0.03 meV per spin, where those energies span 9.8 meV per spin.", "All of one atom's couplings add up to: Cr1 +10.8, Cr2 +9.79 meV.", "In the model this order is stable against every small turn, so no spiral, canting or other order lies lower.", "The magnons are from linear spin-wave theory without anisotropy. Their stiffness is the geometric mean of three principal values that run from 11 to 18 meV Å²."]}, "run_times": {"this_property": ["r²SCAN+U single point, 7 runs (spin-polarised): from 11 s (10 atoms, 98 k-points) to 19 s (20 atoms, 49 k-points) on 4 vCPUs (AMD EPYC), summing to 1.8 min.", "r²SCAN+U single point, 7 runs (20 atoms, spin-polarised): from 13 s to 20 s (both of those: 54 k-points) on 16 vCPUs, summing to 1.9 min.", "UppASD, classical Heisenberg Monte Carlo temperature scan with the model's ground state and spin waves (2 spins and 18 couplings per cell, supercells of some thousands of spins): 27 s on 16 vCPUs (AMD EPYC).", "Together these used 45 vCPU-minutes."]}}